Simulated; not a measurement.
{"formula": "Ti3TcRh2", "space_group": "P4/mmm", "property": "plasma frequency and Fermi velocity", "method": {"name": "r²SCAN", "program": "The DFT code and BoltzTraP2 26.3.1", "known_error": "In our tests on 28 metals, its plasma frequencies missed the measured ones by 13% in the median and were mostly too high, most of all in the magnets Fe and FeSn, at 1.7 and 2.6 times the measured."}, "notes": ["BoltzTraP2 interpolated the bands from 1397 irreducible k-points. The sums over the Fermi surface are at 300 K, without spin–orbit coupling. The plasma frequency is Drude's, unscreened. All electrons are taken to have one mean free path λ, which isn't calculated. Correlations that make electrons heavier are left out."], "values": {"plasma_frequency_eV": 4.24, "rms_fermi_velocity_1e5_m_per_s": 4.14, "resistivity_times_mean_free_path_1e-16_ohm_m2": 11.9, "lowest_plasma_frequency_eV": 3.3, "highest_plasma_frequency_eV": 4.63, "resistivity_times_mean_free_path_along_best_axis_1e-16_ohm_m2": 10.0, "resistivity_times_mean_free_path_along_worst_axis_1e-16_ohm_m2": 19.0}, "structure": {"cell": {"a": 3.106, "c": 9.161}, "sites": [["Ti", "1a", 0, 0, 0], ["Ti", "2g", 0, 0, 0.3397], ["Tc", "1d", 0.5, 0.5, 0.5], ["Rh", "2h", 0.5, 0.5, 0.1624]], "relaxed_in": "r²SCAN", "starting_structure": "a calculated one from the Open Quantum Materials Database"}, "ground_state": {"method": "r²SCAN", "program": "dft", "energy_above_hull_meV_per_atom": 5, "magnetic_order": "none"}, "notes_on_the_results": {"notes": ["The plasma frequency is 4.63 eV in the ab plane and 3.30 along c, with a root mean square of 4.24. On their own k-mesh, these sums have 0.59 states per eV and atom at the Fermi level.", "The resistivity times λ is 10.0 × 10⁻¹⁶ Ω m² in the ab plane and 19.0 along c, with a harmonic mean of 11.9."]}, "run_times": {"this_property": ["r²SCAN single point with band energies, 5 runs (6 atoms, 486 k-points): from 20 s (bands at 98 k-points) to 31 s (bands at 320 k-points) on 4 vCPUs (Intel Xeon), summing to 2.2 min.", "r²SCAN single point with band energies, 2 runs (6 atoms, 486 k-points): 8 s (bands at 528 k-points) and 15 s (bands at 1,397 k-points) on 16 vCPUs (Intel Xeon).", "BoltzTraP2, band interpolation and Boltzmann transport, 4 runs (6 atoms): from 4 s (6 bands, 98 irreducible k-points) to 15 s (7 bands, 1,397 irreducible k-points) on 4 vCPUs (Intel Xeon), summing to 29 s.", "Together these used 17 vCPU-minutes."]}}